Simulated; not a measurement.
{"series": "A molecule breaks one of a surface atom's bonds (the etchant: HX; the proton's relay: none; the surface: Si(111), with one X on each top Si atom; the site: 1; the bond: to *Si (a back bond); the atom's end groups: X₂; the atom's bonds to the solid: 2; the earlier steps: 1 × X₂)", "what_changes": "the halogen X", "about": "These values are gathered from the members' own records, and the series may have further members that aren't given here. A pair of members is compared in the methods that have both. The methods disagree on it if two put it in opposite orders, each by more than any stated margin, and it's otherwise too close to tell if one is within that margin. Signs are counted likewise. A percentage is null where the mean size is within the margin. Agreement between methods doesn't show that they're right.", "quantities": [{"quantity": "the adsorption energy, in eV", "methods_and_checks": [{"for": ["F"], "about": "Plane-wave PAW DFT on slabs in the DFT code, with no zero-point terms. A learned potential proposed the structures, r²SCAN+rVV10 converged them, and any other method is a single point on those. Where 17 saddles from the same search were set against experiments, mostly for small molecules on silicon and metals, r²SCAN+rVV10's energy from the gas was off by 0.38 eV on average (70% of their mean size), and too low in 16. Against seven measured activation energies of eliminations from silanes, halodisilanes and germanes in the gas, r²SCAN+rVV10 with zero-point terms was off by 0.18 eV on average (8%), and missed our mark on the changes between like reactions (0.28 eV off, or about 100% of their mean size). On those molecules ωB97M-V (7%) and CCSD(T) (5%) met our marks. The highest step of one atom's removal didn't predict the measured activation energies of eight whole etches of Si and SiO₂, and missed our mark. Three of those, all by halogens or their atoms, had a stage for which no path to a stable product was found, and the other five were off by 0.8 eV on average (about 80%). RPBE has no dispersion term, so can put a state that dispersion binds, as it does a large adsorbed molecule, far too high. The methods' agreement is therefore also counted without it. A value “on a cluster” is a hybrid's on the slab, corrected to the named method on a cluster that is cut from it, and so isn't independent of that hybrid's."}, {"for": ["Cl"], "about": "Plane-wave PAW DFT on slabs in the DFT code, with no zero-point terms. A learned potential proposed the structures, r²SCAN+rVV10 converged them, and any other method is a single point on those. Where 17 saddles from the same search were set against experiments, mostly for small molecules on silicon and metals, r²SCAN+rVV10's energy from the gas was off by 0.38 eV on average (70% of their mean size), and too low in 16. Against seven measured activation energies of eliminations from silanes, halodisilanes and germanes in the gas, r²SCAN+rVV10 with zero-point terms was off by 0.18 eV on average (8%), and missed our mark on the changes between like reactions (0.28 eV off, or about 100% of their mean size). On those molecules ωB97M-V (7%) and CCSD(T) (5%) met our marks. The highest step of one atom's removal didn't predict the measured activation energies of eight whole etches of Si and SiO₂, and missed our mark. Three of those, all by halogens or their atoms, had a stage for which no path to a stable product was found, and the other five were off by 0.8 eV on average (about 80%). RPBE has no dispersion term, so can put a state that dispersion binds, as it does a large adsorbed molecule, far too high. The methods' agreement is therefore also counted without it."}], "members": [{"member": "F", "note": "Its own record lists a doubt. In the surface before the step F74 lies 1.7 Å under Si46, where it may not get directly from the gas.", "r²SCAN+rVV10": -0.23, "CCSD(T) on a cluster": -0.13, "HSE06-D3(BJ)": -0.13, "rev-vdW-DF2": -0.15, "RPBE": 0.1, "ωB97M-V on a cluster": -0.16}, {"member": "Cl", "note": "Its own record lists a doubt. In the surface before the step Cl74 lies 2.2 Å under Si46, where it may not get directly from the gas. Its layer is crowded, and the value includes that strain or its relief.", "r²SCAN+rVV10": -0.18, "HSE06-D3(BJ)": -0.19, "rev-vdW-DF2": -0.17, "RPBE": 0.02}], "agreement": {"margin": 0.03, "all methods but CCSD(T) on a cluster and RPBE and ωB97M-V on a cluster": {"on_each_member's_sign": {"agree": 2, "disagree": 0}, "on_each_pair's_order": {"agree": 0, "disagree": 1}}, "all methods": {"on_each_member's_sign": {"agree": 0, "disagree": 1, "too_close_to_tell": 1}, "on_each_pair's_order": {"agree": 0, "disagree": 1}}, "HSE06-D3(BJ) against r²SCAN+rVV10": {"on_each_member's_sign": {"agree": 2, "disagree": 0}, "on_each_pair's_order": {"agree": 0, "disagree": 1}, "mean_difference": 0.045, "mean_absolute_difference_as_percent_of_the_mean_size": 26.8, "mean_absolute_difference_in_changes_between_members_as_percent_of_their_mean_size": 220.0}, "rev-vdW-DF2 against r²SCAN+rVV10": {"on_each_member's_sign": {"agree": 2, "disagree": 0}, "on_each_pair's_order": {"agree": 0, "disagree": 0, "too_close_to_tell": 1}, "mean_difference": 0.045, "mean_absolute_difference_as_percent_of_the_mean_size": 22.0, "mean_absolute_difference_in_changes_between_members_as_percent_of_their_mean_size": 140.0}, "RPBE against r²SCAN+rVV10": {"on_each_member's_sign": {"agree": 0, "disagree": 1, "too_close_to_tell": 1}, "on_each_pair's_order": {"agree": 0, "disagree": 1}, "mean_difference": 0.265, "mean_absolute_difference_as_percent_of_the_mean_size": 129.3, "mean_absolute_difference_in_changes_between_members_as_percent_of_their_mean_size": 260.0}}}]}